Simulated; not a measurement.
{"formula": "CuFe2(PO4)3", "space_group": "R-3c", "property": "band gap", "method": {"name": "HSE06, without phonons or spin–orbit coupling", "program": "dft", "known_error": "In our tests on 44 magnetic insulators of 3d metals, HSE06 missed the measured gap, mostly an edge of absorption, by 0.7 eV on average, and was usually too wide."}, "notes": ["HSE06 can hold up moments and open a false gap in a compound that is really a metal, as many with one d electron or a mixed valence are.", "Coordinates of k are in the reciprocal axes of the conventional cell.", "The remaining notes are on the crystal's structure and ground state.", "r²SCAN binds monovalent Cu in oxides too weakly against divalent Cu and the metal, by about 0.1 eV for each Cu atom in our test against measurement. So it makes Cu₂O unstable against CuO and Cu, though the real one is stable.", "r²SCAN+U can choose the wrong magnetic order, or give one to a crystal that really has none."], "structure": {"cell": {"a": 8.536, "c": 20.286}, "sites": [["Cu", "6b", 0, 0, 0], ["Fe", "12c", 0, 0, 0.1449], ["P", "18e", 0.2974, 0, 0.25], ["O", "36f", 0.0115, 0.2041, 0.3116], ["O", "36f", 0.013, 0.1778, 0.9266]], "relaxed_in": "r²SCAN+U (U = 2.5 eV on Fe)", "starting_structure": "a calculated one from the Materials Project"}, "values": {"band_gap_eV": 1.09, "gap_type": "direct", "valence_top_at": "zone-boundary point k = (0.5, 0, 0.5)", "conduction_bottom_at": "zone-boundary point k = (0.5, 0, 0.5)", "least_direct_gap_eV": 1.09, "sizes_of_the_largest_moments_within_atomic_spheres_μB": {"Fe": 4.0, "Cu": 1.03}}, "ground_state": {"method": "r²SCAN+U", "program": "dft", "energy_above_hull_meV_per_atom": 68, "band_gap_eV": 0.37, "magnetic_order": "antiferromagnetic"}, "run_times": {"this_property": ["HSE06 single point with band energies (36 atoms, 16 k-points, bands at 4 k-points, spin-polarised): 83 s on 16 vCPUs (AMD EPYC)."]}}